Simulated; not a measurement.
{"formula": "Ta4FeZn", "space_group": "P4/mcc", "property": "altermagnetism and spin splitting", "method": {"name": "r²SCAN", "program": "dft", "known_error": "Its classing of a given order agreed with a second analysis for all 137 antiferromagnets in our tests, so it is as sure as the calculated order and structure."}, "notes": ["The values leave out spin–orbit coupling.", "The remaining notes are on the crystal's structure and ground state.", "r²SCAN puts the magnetic metals Cr, Fe and Co too low in energy beside many of their compounds, so one that has been made can seem unstable, most of all where that element is among its competing phases.", "r²SCAN can give a metal moments that are too large, or that the real one lacks, and can choose the wrong order."], "values": {"is_altermagnet": false, "largest_spin_moment_within_a_sphere_μB": 1.64}, "structure": {"cell": {"a": 6.26, "c": 4.962}, "sites": [["Ta", "8m", 0.1482, 0.3335, 0], ["Fe", "2a", 0, 0, 0.25], ["Zn", "2c", 0.5, 0.5, 0.25]], "relaxed_in": "r²SCAN", "starting_structure": "a calculated one from the Alexandria database"}, "ground_state": {"method": "r²SCAN", "program": "dft", "energy_above_hull_meV_per_atom": 67, "magnetic_order": "antiferromagnetic"}, "notes_on_the_results": {"notes": ["In the calculated order, spins are parallel out to 4.96 Å, and opposed in all of the Fe–Fe pairs at 6.26 Å and in all at 6.73 Å. The real crystal's pattern can be another.", "It isn't an altermagnet, since a translation takes one spin's atoms to the other's, which makes the two spins' bands the same at every k-point. None of the orders that were searched is one."]}}